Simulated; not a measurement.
{"formula": "AgIrF5", "space_group": "C2/c", "property": "relaxed structure and formation energy", "method": {"name": "r²SCAN", "program": "Our DFT code, and our DFT code for spin–orbit coupling, in r²SCAN's locally collinear form", "known_error": "On oxides and halides in our tests, it missed measured formation enthalpies by 0.07 eV per atom and volumes by 1% on average. Its competing phases and elements may have used one too. Put on one zero, their energies agreed within 0.13 meV per atom in nine of ten, but about one magnetic run in fifty ended in another state."}, "notes": ["A learned potential took the relaxation's first steps, and DFT finished it. No distortion of lower symmetry was looked for, except any that an order of spins or orbitals brings, so the crystal may be unstable against one.", "The values with spin–orbit coupling rest on a further run, with no atom moved and the spins started along c. All the others leave it out. In our tests on six compounds, our DFT code and VASP differed by 0.01 eV per atom on average in the coupling's effect on the formation energy.", "The hull is built from a list of measured and predicted phases of these elements, in the same method. Most of those were relaxed by a learned potential and then loosely by DFT, which in a few left the potential's cell as it was.", "In our tests the cohesive energies of 22 transition metals missed by 0.4 eV per atom on average, and a compound carries its elements' errors in proportion.", "A label such as F1 counts that element's sites, in the structure's order.", "The formation energy is relative to fcc Ag, fcc Ir and F₂ molecules.", "Its gap is called direct or indirect in the zone of the magnetic cell, which is twice as large as the crystal's primitive cell and folds its bands.", "The magnetic orders were compared without spin–orbit coupling, which is strong on Ir, and can change which is lowest.", "r²SCAN can choose the wrong magnetic order, or give one to a crystal that really has none."], "caution": "Some of these results are doubtful; see the notes after them.", "values": {"formation_energy_eV_per_atom": -1.556, "energy_above_hull_meV_per_atom": 0, "cohesive_energy_eV_per_atom": 3.61, "band_gap_eV": 0.44, "gap_is_direct": false, "least_direct_gap_eV": 0.52, "density_g_per_cm3": 5.97, "volume_Å3_per_atom": 15.7, "magnetic_order": "antiferromagnetic", "kind_of_order_is_decided_in_this_method": false, "net_moment_μB_per_formula_unit": 0.0, "formation_energy_with_spin_orbit_eV_per_atom": -1.583, "band_gap_with_spin_orbit_eV": 0.49, "dimensions_of_bonding": 3, "is_polar": false, "nearest_neighbours_Å": {"Ir–F": 1.93, "Ag–F": 2.44}, "neighbours": {"Ag": "8 F at 2.44 to 2.71 Å", "Ir": "6 F (4 at 1.93 and 2 at 2.00 Å) [IrF₆ octahedron, angles 85 to 95°]", "F1": "2 Ir at 2.00 Å (127° apart)", "F2": "1 Ir at 1.93 Å and 2 Ag at 2.48 and 2.50 Å", "F3": "1 Ir at 1.93 Å and 2 Ag at 2.44 and 2.71 Å"}, "shortest_distances_of_other_pairs_Å": {"Ir–Ir": 3.57, "Ag–Ir": 3.6}, "lowest_mixture_of_other_formulas": [{"formula": "AgIrF6", "space_group": "R-3", "share_of_atoms": 0.762, "formation_energy_eV_per_atom": -1.606, "structure_is_from": "OQMD"}, {"formula": "Ag2IrF6", "space_group": "P4_2/mnm", "share_of_atoms": 0.214, "formation_energy_eV_per_atom": -1.488, "structure_is_from": "OQMD"}, {"formula": "Ir", "share_of_atoms": 0.024}], "energy_above_that_mixture_meV_per_atom": -13}, "structure": {"cell": {"a": 8.823, "b": 9.893, "c": 6.282, "beta": 126.71}, "sites": [["Ag", "4e", 0, 0.1277, 0.25], ["Ir", "4c", 0.25, 0.25, 0], ["F", "4e", 0, 0.6595, 0.25], ["F", "8f", 0.1422, 0.084, 0.0154], ["F", "8f", 0.25, 0.3068, 0.2933]], "relaxed_in": "r²SCAN", "before_relaxation": {"source": "a guess, made by putting other elements into another crystal's structure, and relaxing or resizing it with learned potentials", "space_group": "C2/c", "cell": {"a": 8.805, "b": 9.879, "c": 6.306, "beta": 126.75}, "sites": [["Ag", "4e", 0, 0.1268, 0.25], ["Ir", "4c", 0.25, 0.25, 0], ["F", "4e", 0, 0.6618, 0.25], ["F", "8f", 0.1391, 0.0846, 0.0154], ["F", "8f", 0.2496, 0.3049, 0.2935]]}}, "notes_on_the_results": {"notes": ["Through its 8 F, Ag shares edges with 4 Ag and 2 Ir, and corners with 4 Ir. Through its 6 F, Ir shares edges with 2 Ag, and corners with 4 Ag and 2 Ir (Ir–F–Ir 127°).", "Another structure of this formula, one built by analogy with a form of AgCoF₅, in space group C2/c too but with its atoms arranged differently, lies 14 meV per atom above the crystal.", "The relaxed crystal is itself among the listed phases, one built by analogy with a form of AgGeF₅.", "The magnetic order is undecided, since the lowest states are too close to rank with confidence.", "Without a U, the gap in r²SCAN of a compound with moments on an open d shell can be several times too narrow.", "Spin–orbit coupling takes its largest spin moment from 0.46 to 0.27 μB.", "The two runs' gaps are 0.52 eV with the coupling and 0.47 eV without it, and the gap that is given adds that change to the ground state's own. With the coupling, single spins ended up to 84° from their starting order and axis, so its changes include that.", "With spin–orbit coupling, Ir's spin density can point many ways within each atom, and r²SCAN has no unique form for that. The run with it takes the locally collinear form, which follows the spin's direction at each point. The gap and Ir's spin can depend strongly on that choice, and on the code. The projected form, which is our DFT code's default and takes only the spin along one axis, tends to give narrower gaps, and the multicollinear form wider ones. None is known to be the most accurate. We haven't tested this form's energies or densities of states against another code."]}, "run_times": {"relaxation_and_ground_state": ["The learned potential PET-MAD, first guess at the structure, which DFT may not use (14 atoms): 14 s on 4 vCPUs (AMD EPYC).", "Our DFT code, r²SCAN single point, 4 runs (14 atoms): from 10 s (80 k-points, light settings) to 20 s (90 k-points, spin-polarised, light settings) on 4 vCPUs (AMD EPYC), summing to 64 s.", "Our DFT code, r²SCAN single point, 10 runs (spin-polarised): from 6 s (14 atoms, 96 k-points, light settings) to 24 s (28 atoms, 50 k-points, light settings) on 16 vCPUs (AMD EPYC), summing to 2.5 min.", "Our DFT code, r²SCAN relaxation, 3 runs (spin-polarised): from 16 s (14 atoms, 168 k-points, 2 steps) to 27 s (28 atoms, 84 k-points, 2 steps) on 16 vCPUs (AMD EPYC), summing to 66 s.", "Our DFT code, r²SCAN single point with band energies, 2 runs (28 atoms, 84 k-points, spin-polarised): 42 s (bands at 56 k-points) and 51 s (bands at 123 k-points) on 16 vCPUs (AMD EPYC).", "Our DFT code, r²SCAN single point with band energies (28 atoms, 36 k-points, bands at 12 k-points, spin-polarised): 38 s on 16 vCPUs (Intel Xeon).", "Our DFT code, r²SCAN+SOC single point with band energies (28 atoms, 36 k-points, bands at 12 k-points, with a search for the band edges over many further k-points): 25 min on 16 vCPUs (Intel Xeon).", "Together these used 8.3 vCPU-hours."]}}